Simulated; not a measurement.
{"formula": "C4H6ClLiN2", "space_group": "Pca2_1", "property": "Raman spectrum", "method": {"name": "harmonic modes at Γ, from force constants by displacements in r²SCAN+rVV10, and Born charges and Raman tensors by perturbation theory in r²SCAN, with Placzek's formula for a powder's areas at 532 nm and 300 K, off resonance", "program": "The DFT code, with our own scripts for the modes, their symmetries and their areas", "known_error": "In our tests on 40 insulators, half of 110 measured Raman lines were met within 1.4%, and nine in ten within 7%; the line of largest area was the one that is measured strongest in 8 of 10 crystals (whose spectra we took from memory), and no efficiency was set against a measured one."}, "notes": ["Strongest means of largest area. Widths aren't calculated, and a narrow line may stand taller.", "Only a few kinds of bond are examined in naming a mode's motion, so it may also stretch others.", "Polar modes are given at their transverse frequencies, with only the Raman area that is scattered within about 15 cm⁻¹ of those. Their longitudinal and oblique waves scatter at other frequencies, and are left out of the lines, the total and the shares.", "Stability away from Γ wasn't calculated.", "The remaining notes are on the crystal's structure and ground state.", "The gap in r²SCAN+rVV10 is typically 20 to 30% too narrow, by our tests."], "caution": "Some of these results are doubtful; see the notes after them.", "structure": {"cell": {"a": 7.314, "b": 12.558, "c": 7.405}, "sites": [["Li", "4a", 0.0927, 0.2463, 0], ["C", "4a", 0.0432, 0.8801, 0.0411], ["C", "4a", 0.0481, 0.9942, 0.0242], ["C", "4a", 0.0826, 0.5476, 0.0289], ["C", "4a", 0.2288, 0.6219, -0.0008], ["N", "4a", 0.0535, 0.0856, 1.0103], ["N", "4a", 0.1517, 0.6804, 0.4777], ["H", "4a", -0.0303, 0.5884, 0.097], ["H", "4a", 0.0009, 0.8435, 0.9137], ["H", "4a", 0.0552, 0.1436, 0.6446], ["H", "4a", 0.0343, 0.5173, 0.8995], ["H", "4a", 0.1321, 0.4806, 0.1101], ["H", "4a", 0.1786, 0.8507, 0.0776], ["Cl", "4a", 0.22, 0.3035, 0.2688]], "relaxed_in": "r²SCAN+rVV10", "starting_structure": "a measured one from the Crystallography Open Database"}, "values": {"lines_allowed_by_symmetry": 165, "strongest_line_cm-1": 2984, "strongest_line_percent_of_area": 9, "strongest_line_efficiency_1e-9_per_cm_per_sr": 73, "total_efficiency_1e-9_per_cm_per_sr": 790, "lines": [{"frequency_cm-1": 18, "symmetry": "B2", "area_percent_of_strongest": null, "kinetic_energy_and_motion": "N 44%, Cl 31%"}, {"frequency_cm-1": 36, "symmetry": "A2", "area_percent_of_strongest": null, "kinetic_energy_and_motion": "C 43%, N 42%; shifts C₂H₃N groups"}, {"frequency_cm-1": 38, "symmetry": "A1", "area_percent_of_strongest": null, "kinetic_energy_and_motion": "Cl 31%, C 28%, N 25%"}, {"frequency_cm-1": 48, "symmetry": "B1", "area_percent_of_strongest": null, "kinetic_energy_and_motion": "Cl 37%, C 29%, N 28%"}, {"frequency_cm-1": 52, "symmetry": "B2", "area_percent_of_strongest": 21, "kinetic_energy_and_motion": "N 40%, C 31%, Cl 20%"}, {"frequency_cm-1": 53, "symmetry": "A2", "area_percent_of_strongest": 7, "kinetic_energy_and_motion": "Cl 39%, C 35%"}, {"frequency_cm-1": 54, "symmetry": "B2", "area_percent_of_strongest": 62, "kinetic_energy_and_motion": "Cl 45%, C 34%"}, {"frequency_cm-1": 57, "symmetry": "A1", "area_percent_of_strongest": 16, "kinetic_energy_and_motion": "C 58%, H 16%; shifts C₂H₃N groups"}, {"frequency_cm-1": 60, "symmetry": "A2", "area_percent_of_strongest": 6, "kinetic_energy_and_motion": "C 59%, N 18%; shifts C₂H₃N groups"}, {"frequency_cm-1": 64, "symmetry": "A1", "area_percent_of_strongest": 2, "kinetic_energy_and_motion": "C 52%, N 32%; shifts C₂H₃N groups"}, {"frequency_cm-1": 66, "symmetry": "A2", "area_percent_of_strongest": 45, "kinetic_energy_and_motion": "C 47%, N 20%, H 16%"}, {"frequency_cm-1": 74, "symmetry": "A2", "area_percent_of_strongest": "<1", "kinetic_energy_and_motion": "Cl 34%, C 30%, N 25%"}, {"frequency_cm-1": 76, "symmetry": "B1", "area_percent_of_strongest": 3, "kinetic_energy_and_motion": "C 41%, H 26%, Cl 22%"}, {"frequency_cm-1": 77, "symmetry": "A1", "area_percent_of_strongest": 23, "kinetic_energy_and_motion": "Cl 36%, C 33%, H 18%"}, {"frequency_cm-1": 80, "symmetry": "A2", "area_percent_of_strongest": 12, "kinetic_energy_and_motion": "C 38%, H 24%, N 22%"}, {"frequency_cm-1": 83, "symmetry": "B1", "area_percent_of_strongest": "<1", "kinetic_energy_and_motion": "C 67%, H 15%; shifts C₂H₃N groups"}, {"frequency_cm-1": 84, "symmetry": "B2", "area_percent_of_strongest": 3, "kinetic_energy_and_motion": "N 44%, C 34%; shifts C₂H₃N groups"}, {"frequency_cm-1": 88, "symmetry": "B2", "area_percent_of_strongest": 17, "kinetic_energy_and_motion": "C 47%, N 21%, H 17%"}, {"frequency_cm-1": 88, "symmetry": "B1", "area_percent_of_strongest": 1, "kinetic_energy_and_motion": "C 44%, N 44%; shifts C₂H₃N groups"}, {"frequency_cm-1": 90, "symmetry": "A1", "area_percent_of_strongest": 9, "kinetic_energy_and_motion": "C 31%, N 28%, Cl 20%"}, {"frequency_cm-1": 94, "symmetry": "A2", "area_percent_of_strongest": 17, "kinetic_energy_and_motion": "C 54%, N 25%, H 19%; shifts C₂H₃N groups"}, {"frequency_cm-1": 95, "symmetry": "A1", "area_percent_of_strongest": 27, "kinetic_energy_and_motion": "H 45%, C 30%, N 19%; turns C₂H₃N groups"}, {"frequency_cm-1": 95, "symmetry": "B1", "area_percent_of_strongest": "<1", "kinetic_energy_and_motion": "N 36%, C 30%, Cl 23%"}, {"frequency_cm-1": 101, "symmetry": "B2", "area_percent_of_strongest": 2, "kinetic_energy_and_motion": "C 64%, H 19%"}, {"frequency_cm-1": 103, "symmetry": "A1", "area_percent_of_strongest": 2, "kinetic_energy_and_motion": "C 48%, N 33%; shifts C₂H₃N groups"}, {"frequency_cm-1": 103, "symmetry": "B1", "area_percent_of_strongest": 2, "kinetic_energy_and_motion": "C 45%, N 39%; shifts C₂H₃N groups"}, {"frequency_cm-1": 112, "symmetry": "A2", "area_percent_of_strongest": 3, "kinetic_energy_and_motion": "N 40%, C 35%, H 17%; turns C₂H₃N groups"}, {"frequency_cm-1": 113, "symmetry": "A1", "area_percent_of_strongest": 12, "kinetic_energy_and_motion": "Cl 29%, C 26%, H 24%; turns C₂H₃N groups"}, {"frequency_cm-1": 113, "symmetry": "A2", "area_percent_of_strongest": 14, "kinetic_energy_and_motion": "H 41%, N 24%, Cl 18%; turns C₂H₃N groups"}, {"frequency_cm-1": 113, "symmetry": "B2", "area_percent_of_strongest": 27, "kinetic_energy_and_motion": "C 40%, Cl 22%, H 20%"}, {"frequency_cm-1": 115, "symmetry": "B1", "area_percent_of_strongest": 23, "kinetic_energy_and_motion": "N 38%, C 33%; turns C₂H₃N groups"}, {"frequency_cm-1": 121, "symmetry": "B2", "area_percent_of_strongest": 4, "kinetic_energy_and_motion": "N 39%, C 34%; turns C₂H₃N groups"}, {"frequency_cm-1": 124, "symmetry": "B1", "area_percent_of_strongest": 4, "kinetic_energy_and_motion": "C 37%, N 32%, Cl 15%"}, {"frequency_cm-1": 124, "symmetry": "A2", "area_percent_of_strongest": 8, "kinetic_energy_and_motion": "N 37%, Cl 28%, C 19%; turns C₂H₃N groups"}, {"frequency_cm-1": 134, "symmetry": "A1", "area_percent_of_strongest": "<1", "kinetic_energy_and_motion": "N 27%, H 26%, Cl 25%"}, {"frequency_cm-1": 135, "symmetry": "B2", "area_percent_of_strongest": 3, "kinetic_energy_and_motion": "H 34%, C 22%, N 21%"}, {"frequency_cm-1": 135, "symmetry": "B1", "area_percent_of_strongest": 2, "kinetic_energy_and_motion": "N 48%, Cl 24%, C 20%"}, {"frequency_cm-1": 135, "symmetry": "A2", "area_percent_of_strongest": 4, "kinetic_energy_and_motion": "Cl 38%, C 24%, H 21%"}, {"frequency_cm-1": 135, "symmetry": "A1", "area_percent_of_strongest": 10, "kinetic_energy_and_motion": "N 36%, Cl 30%, C 19%"}, {"frequency_cm-1": 140, "symmetry": "B2", "area_percent_of_strongest": 1, "kinetic_energy_and_motion": "N 41%, C 40%; shifts C₂H₃N groups"}, {"frequency_cm-1": 141, "symmetry": "A1", "area_percent_of_strongest": 4, "kinetic_energy_and_motion": "N 33%, H 33%, C 22%; turns C₂H₃N groups"}, {"frequency_cm-1": 142, "symmetry": "B1", "area_percent_of_strongest": 3, "kinetic_energy_and_motion": "H 80%, C 15%; turns C₂H₃N groups"}, {"frequency_cm-1": 148, "symmetry": "A1", "area_percent_of_strongest": 3, "kinetic_energy_and_motion": "C 37%, N 35%, Cl 15%; shifts C₂H₃N groups"}, {"frequency_cm-1": 150, "symmetry": "A2", "area_percent_of_strongest": 4, "kinetic_energy_and_motion": "H 35%, N 30%, C 26%; turns C₂H₃N groups"}, {"frequency_cm-1": 151, "symmetry": "B1", "area_percent_of_strongest": 5, "kinetic_energy_and_motion": "N 38%, C 34%"}, {"frequency_cm-1": 151, "symmetry": "A2", "area_percent_of_strongest": "<1", "kinetic_energy_and_motion": "N 40%, C 27%, H 22%"}, {"frequency_cm-1": 152, "symmetry": "B2", "area_percent_of_strongest": 1, "kinetic_energy_and_motion": "C 47%, N 29%, H 20%; shifts C₂H₃N groups"}, {"frequency_cm-1": 156, "symmetry": "A1", "area_percent_of_strongest": 5, "kinetic_energy_and_motion": "H 32%, Cl 26%, C 25%"}, {"frequency_cm-1": 156, "symmetry": "B1", "area_percent_of_strongest": 7, "kinetic_energy_and_motion": "C 47%, Cl 24%, H 19%"}, {"frequency_cm-1": 161, "symmetry": "B2", "area_percent_of_strongest": 5, "kinetic_energy_and_motion": "H 32%, C 24%, N 24%"}, {"frequency_cm-1": 167, "symmetry": "B2", "area_percent_of_strongest": 10, "kinetic_energy_and_motion": "Cl 35%, C 27%, H 24%"}, {"frequency_cm-1": 174, "symmetry": "A1", "area_percent_of_strongest": 40, "kinetic_energy_and_motion": "H 39%, C 32%, N 23%; turns C₂H₃N groups"}, {"frequency_cm-1": 184, "symmetry": "A2", "area_percent_of_strongest": "<1", "kinetic_energy_and_motion": "H 57%, C 34%; turns C₂H₃N groups"}, {"frequency_cm-1": 202, "symmetry": "B1", "area_percent_of_strongest": 1, "kinetic_energy_and_motion": "H 74%; turns C₂H₃N groups"}, {"frequency_cm-1": 208, "symmetry": "B1", "area_percent_of_strongest": "<1", "kinetic_energy_and_motion": "Cl 54%, H 18%"}, {"frequency_cm-1": 211, "symmetry": "A2", "area_percent_of_strongest": "<1", "kinetic_energy_and_motion": "Cl 66%"}, {"frequency_cm-1": 221, "symmetry": "B2", "area_percent_of_strongest": 1, "kinetic_energy_and_motion": "H 89%; turns C₂H₃N groups"}, {"frequency_cm-1": 383, "symmetry": "A1", "area_percent_of_strongest": 1, "kinetic_energy_and_motion": "Li 71%"}, {"frequency_cm-1": 385, "symmetry": "B2", "area_percent_of_strongest": "<1", "kinetic_energy_and_motion": "Li 75%"}, {"frequency_cm-1": 388, "symmetry": "B1", "area_percent_of_strongest": "<1", "kinetic_energy_and_motion": "Li 64%, C 20%"}, {"frequency_cm-1": 390, "symmetry": "A2", "area_percent_of_strongest": "<1", "kinetic_energy_and_motion": "Li 70%, C 18%"}, {"frequency_cm-1": 398, "symmetry": "B1", "area_percent_of_strongest": 1, "kinetic_energy_and_motion": "Li 39%, C 34%"}, {"frequency_cm-1": 398, "symmetry": "A1", "area_percent_of_strongest": 5, "kinetic_energy_and_motion": "C 40%, Li 33%; bends C₂H₃N groups"}, {"frequency_cm-1": 401, "symmetry": "B2", "area_percent_of_strongest": "<1", "kinetic_energy_and_motion": "Li 54%, C 29%"}, {"frequency_cm-1": 402, "symmetry": "A2", "area_percent_of_strongest": "<1", "kinetic_energy_and_motion": "Li 37%, C 36%; bends C₂H₃N groups"}, {"frequency_cm-1": 405, "symmetry": "B2", "area_percent_of_strongest": 4, "kinetic_energy_and_motion": "C 49%, N 20%, H 20%; bends C₂H₃N groups"}, {"frequency_cm-1": 406, "symmetry": "A2", "area_percent_of_strongest": 1, "kinetic_energy_and_motion": "C 43%, Li 23%, N 17%; bends C₂H₃N groups"}, {"frequency_cm-1": 409, "symmetry": "A1", "area_percent_of_strongest": 4, "kinetic_energy_and_motion": "C 55%, N 22%, H 21%; bends C₂H₃N groups"}, {"frequency_cm-1": 411, "symmetry": "B1", "area_percent_of_strongest": "<1", "kinetic_energy_and_motion": "C 53%, H 21%, N 21%; bends C₂H₃N groups"}, {"frequency_cm-1": 411, "symmetry": "B2", "area_percent_of_strongest": 2, "kinetic_energy_and_motion": "C 48%, N 21%, H 19%; bends C₂H₃N groups"}, {"frequency_cm-1": 411, "symmetry": "A1", "area_percent_of_strongest": "<1", "kinetic_energy_and_motion": "C 42%, Li 20%, N 19%; bends C₂H₃N groups"}, {"frequency_cm-1": 414, "symmetry": "B2", "area_percent_of_strongest": 2, "kinetic_energy_and_motion": "C 54%, N 23%, H 21%; bends C₂H₃N groups"}, {"frequency_cm-1": 414, "symmetry": "A2", "area_percent_of_strongest": 4, "kinetic_energy_and_motion": "C 52%, N 21%, H 20%; bends C₂H₃N groups"}, {"frequency_cm-1": 415, "symmetry": "B1", "area_percent_of_strongest": "<1", "kinetic_energy_and_motion": "C 37%, Li 33%; bends C₂H₃N groups"}, {"frequency_cm-1": 416, "symmetry": "A2", "area_percent_of_strongest": "<1", "kinetic_energy_and_motion": "Li 45%, C 27%, N 15%"}, {"frequency_cm-1": 420, "symmetry": "A1", "area_percent_of_strongest": 5, "kinetic_energy_and_motion": "C 47%, Li 19%, N 17%; bends C₂H₃N groups"}, {"frequency_cm-1": 421, "symmetry": "B1", "area_percent_of_strongest": 1, "kinetic_energy_and_motion": "Li 54%, C 26%"}, {"frequency_cm-1": 422, "symmetry": "A2", "area_percent_of_strongest": "<1", "kinetic_energy_and_motion": "Li 62%, C 21%"}, {"frequency_cm-1": 423, "symmetry": "B2", "area_percent_of_strongest": "<1", "kinetic_energy_and_motion": "Li 65%, C 20%"}, {"frequency_cm-1": 424, "symmetry": "B1", "area_percent_of_strongest": 1, "kinetic_energy_and_motion": "Li 56%, C 22%"}, {"frequency_cm-1": 428, "symmetry": "B1", "area_percent_of_strongest": "<1", "kinetic_energy_and_motion": "C 42%, Li 22%, N 19%; bends C₂H₃N groups"}, {"frequency_cm-1": 428, "symmetry": "A2", "area_percent_of_strongest": "<1", "kinetic_energy_and_motion": "C 36%, Li 29%, N 20%; bends C₂H₃N groups"}, {"frequency_cm-1": 433, "symmetry": "A1", "area_percent_of_strongest": 7, "kinetic_energy_and_motion": "Li 38%, C 32%, N 17%; bends C₂H₃N groups"}, {"frequency_cm-1": 434, "symmetry": "B2", "area_percent_of_strongest": "<1", "kinetic_energy_and_motion": "Li 49%, C 24%, N 17%"}, {"frequency_cm-1": 444, "symmetry": "A1", "area_percent_of_strongest": 9, "kinetic_energy_and_motion": "Li 82%"}, {"frequency_cm-1": 959, "symmetry": "A2", "area_percent_of_strongest": "<1", "kinetic_energy_and_motion": "C 57%, N 28%; stretches C–C"}, {"frequency_cm-1": 959, "symmetry": "B1", "area_percent_of_strongest": "<1", "kinetic_energy_and_motion": "C 57%, N 28%; stretches C–C"}, {"frequency_cm-1": 959, "symmetry": "A1", "area_percent_of_strongest": 7, "kinetic_energy_and_motion": "C 57%, N 28%; stretches C–C"}, {"frequency_cm-1": 961, "symmetry": "B2", "area_percent_of_strongest": "<1", "kinetic_energy_and_motion": "C 57%, N 29%; stretches C–C"}, {"frequency_cm-1": 965, "symmetry": "A2", "area_percent_of_strongest": "<1", "kinetic_energy_and_motion": "C 57%, N 28%; stretches C–C"}, {"frequency_cm-1": 965, "symmetry": "A1", "area_percent_of_strongest": 5, "kinetic_energy_and_motion": "C 56%, N 28%; stretches C–C"}, {"frequency_cm-1": 966, "symmetry": "B2", "area_percent_of_strongest": "<1", "kinetic_energy_and_motion": "C 57%, N 28%; stretches C–C"}, {"frequency_cm-1": 966, "symmetry": "B1", "area_percent_of_strongest": "<1", "kinetic_energy_and_motion": "C 57%, N 28%; stretches C–C"}, {"frequency_cm-1": 1023, "symmetry": "A1", "area_percent_of_strongest": "<1", "kinetic_energy_and_motion": "H 64%, C 36%; bends C₂H₃N groups"}, {"frequency_cm-1": 1023, "symmetry": "B2", "area_percent_of_strongest": 1, "kinetic_energy_and_motion": "H 64%, C 35%; bends C₂H₃N groups"}, {"frequency_cm-1": 1026, "symmetry": "A2", "area_percent_of_strongest": "<1", "kinetic_energy_and_motion": "H 64%, C 35%; bends C₂H₃N groups"}, {"frequency_cm-1": 1027, "symmetry": "B1", "area_percent_of_strongest": "<1", "kinetic_energy_and_motion": "H 64%, C 35%; bends C₂H₃N groups"}, {"frequency_cm-1": 1042, "symmetry": "B2", "area_percent_of_strongest": "<1", "kinetic_energy_and_motion": "H 65%, C 34%; bends C₂H₃N groups"}, {"frequency_cm-1": 1044, "symmetry": "B1", "area_percent_of_strongest": 1, "kinetic_energy_and_motion": "H 65%, C 34%; bends C₂H₃N groups"}, {"frequency_cm-1": 1046, "symmetry": "A1", "area_percent_of_strongest": "<1", "kinetic_energy_and_motion": "H 65%, C 34%; bends C₂H₃N groups"}, {"frequency_cm-1": 1046, "symmetry": "B1", "area_percent_of_strongest": "<1", "kinetic_energy_and_motion": "H 65%, C 34%; bends C₂H₃N groups"}, {"frequency_cm-1": 1046, "symmetry": "A2", "area_percent_of_strongest": "<1", "kinetic_energy_and_motion": "H 65%, C 34%; bends C₂H₃N groups"}, {"frequency_cm-1": 1047, "symmetry": "B2", "area_percent_of_strongest": "<1", "kinetic_energy_and_motion": "H 65%, C 34%; bends C₂H₃N groups"}, {"frequency_cm-1": 1051, "symmetry": "A1", "area_percent_of_strongest": "<1", "kinetic_energy_and_motion": "H 66%, C 34%; bends C₂H₃N groups"}, {"frequency_cm-1": 1052, "symmetry": "A2", "area_percent_of_strongest": "<1", "kinetic_energy_and_motion": "H 66%, C 33%; bends C₂H₃N groups"}, {"frequency_cm-1": 1054, "symmetry": "B2", "area_percent_of_strongest": "<1", "kinetic_energy_and_motion": "H 66%, C 34%; bends C₂H₃N groups"}, {"frequency_cm-1": 1057, "symmetry": "B1", "area_percent_of_strongest": "<1", "kinetic_energy_and_motion": "H 67%, C 33%; bends C₂H₃N groups"}, {"frequency_cm-1": 1064, "symmetry": "A2", "area_percent_of_strongest": "<1", "kinetic_energy_and_motion": "H 66%, C 33%; bends C₂H₃N groups"}, {"frequency_cm-1": 1066, "symmetry": "A1", "area_percent_of_strongest": 1, "kinetic_energy_and_motion": "H 67%, C 32%; bends C₂H₃N groups"}, {"frequency_cm-1": 1382, "symmetry": "A2", "area_percent_of_strongest": 3, "kinetic_energy_and_motion": "H 81%, C 19%; bends C₂H₃N groups"}, {"frequency_cm-1": 1382, "symmetry": "B1", "area_percent_of_strongest": "<1", "kinetic_energy_and_motion": "H 81%, C 19%; bends C₂H₃N groups"}, {"frequency_cm-1": 1389, "symmetry": "A1", "area_percent_of_strongest": 14, "kinetic_energy_and_motion": "H 80%, C 19%; bends C₂H₃N groups"}, {"frequency_cm-1": 1390, "symmetry": "B2", "area_percent_of_strongest": "<1", "kinetic_energy_and_motion": "H 81%, C 19%; bends C₂H₃N groups"}, {"frequency_cm-1": 1391, "symmetry": "A1", "area_percent_of_strongest": 4, "kinetic_energy_and_motion": "H 81%, C 19%; bends C₂H₃N groups"}, {"frequency_cm-1": 1392, "symmetry": "A2", "area_percent_of_strongest": 4, "kinetic_energy_and_motion": "H 81%, C 19%; bends C₂H₃N groups"}, {"frequency_cm-1": 1398, "symmetry": "B1", "area_percent_of_strongest": "<1", "kinetic_energy_and_motion": "H 81%, C 19%; bends C₂H₃N groups"}, {"frequency_cm-1": 1406, "symmetry": "B2", "area_percent_of_strongest": "<1", "kinetic_energy_and_motion": "H 82%, C 18%; bends C₂H₃N groups"}, {"frequency_cm-1": 1426, "symmetry": "B2", "area_percent_of_strongest": "<1", "kinetic_energy_and_motion": "H 97%; bends C₂H₃N groups"}, {"frequency_cm-1": 1429, "symmetry": "B1", "area_percent_of_strongest": "<1", "kinetic_energy_and_motion": "H 97%; bends C₂H₃N groups"}, {"frequency_cm-1": 1433, "symmetry": "A1", "area_percent_of_strongest": 1, "kinetic_energy_and_motion": "H 97%; bends C₂H₃N groups"}, {"frequency_cm-1": 1434, "symmetry": "A1", "area_percent_of_strongest": 2, "kinetic_energy_and_motion": "H 97%; bends C₂H₃N groups"}, {"frequency_cm-1": 1435, "symmetry": "B2", "area_percent_of_strongest": 2, "kinetic_energy_and_motion": "H 97%; bends C₂H₃N groups"}, {"frequency_cm-1": 1438, "symmetry": "B1", "area_percent_of_strongest": "<1", "kinetic_energy_and_motion": "H 97%; bends C₂H₃N groups"}, {"frequency_cm-1": 1439, "symmetry": "A2", "area_percent_of_strongest": "<1", "kinetic_energy_and_motion": "H 97%; bends C₂H₃N groups"}, {"frequency_cm-1": 1440, "symmetry": "B2", "area_percent_of_strongest": "<1", "kinetic_energy_and_motion": "H 97%; bends C₂H₃N groups"}, {"frequency_cm-1": 1441, "symmetry": "A1", "area_percent_of_strongest": "<1", "kinetic_energy_and_motion": "H 97%; bends C₂H₃N groups"}, {"frequency_cm-1": 1442, "symmetry": "A2", "area_percent_of_strongest": 7, "kinetic_energy_and_motion": "H 97%; bends C₂H₃N groups"}, {"frequency_cm-1": 1444, "symmetry": "B2", "area_percent_of_strongest": "<1", "kinetic_energy_and_motion": "H 96%; bends C₂H₃N groups"}, {"frequency_cm-1": 1445, "symmetry": "B1", "area_percent_of_strongest": "<1", "kinetic_energy_and_motion": "H 97%; bends C₂H₃N groups"}, {"frequency_cm-1": 1447, "symmetry": "A2", "area_percent_of_strongest": "<1", "kinetic_energy_and_motion": "H 97%; bends C₂H₃N groups"}, {"frequency_cm-1": 1448, "symmetry": "B1", "area_percent_of_strongest": 1, "kinetic_energy_and_motion": "H 97%; bends C₂H₃N groups"}, {"frequency_cm-1": 1451, "symmetry": "A2", "area_percent_of_strongest": "<1", "kinetic_energy_and_motion": "H 97%; bends C₂H₃N groups"}, {"frequency_cm-1": 1454, "symmetry": "A1", "area_percent_of_strongest": "<1", "kinetic_energy_and_motion": "H 97%; bends C₂H₃N groups"}, {"frequency_cm-1": 2318, "symmetry": "A1", "area_percent_of_strongest": 73, "kinetic_energy_and_motion": "C 61%, N 39%; stretches C–N"}, {"frequency_cm-1": 2320, "symmetry": "B1", "area_percent_of_strongest": "<1", "kinetic_energy_and_motion": "C 61%, N 39%; stretches C–N"}, {"frequency_cm-1": 2320, "symmetry": "A2", "area_percent_of_strongest": 4, "kinetic_energy_and_motion": "C 61%, N 39%; stretches C–N"}, {"frequency_cm-1": 2326, "symmetry": "B2", "area_percent_of_strongest": 4, "kinetic_energy_and_motion": "C 61%, N 38%; stretches C–N"}, {"frequency_cm-1": 2327, "symmetry": "B1", "area_percent_of_strongest": 6, "kinetic_energy_and_motion": "C 61%, N 39%; stretches C–N"}, {"frequency_cm-1": 2329, "symmetry": "A1", "area_percent_of_strongest": 48, "kinetic_energy_and_motion": "C 61%, N 38%; stretches C–N"}, {"frequency_cm-1": 2330, "symmetry": "A2", "area_percent_of_strongest": 7, "kinetic_energy_and_motion": "C 61%, N 39%; stretches C–N"}, {"frequency_cm-1": 2331, "symmetry": "B2", "area_percent_of_strongest": "<1", "kinetic_energy_and_motion": "C 61%, N 39%; stretches C–N"}, {"frequency_cm-1": 2978, "symmetry": "A2", "area_percent_of_strongest": 4, "kinetic_energy_and_motion": "H 97%; stretches C–H symmetrically"}, {"frequency_cm-1": 2980, "symmetry": "B2", "area_percent_of_strongest": 3, "kinetic_energy_and_motion": "H 97%; stretches C–H symmetrically"}, {"frequency_cm-1": 2984, "symmetry": "A1", "area_percent_of_strongest": 100, "kinetic_energy_and_motion": "H 97%; stretches C–H symmetrically"}, {"frequency_cm-1": 2986, "symmetry": "B1", "area_percent_of_strongest": 3, "kinetic_energy_and_motion": "H 97%; stretches C–H symmetrically"}, {"frequency_cm-1": 3013, "symmetry": "A2", "area_percent_of_strongest": 8, "kinetic_energy_and_motion": "H 97%; stretches C–H symmetrically"}, {"frequency_cm-1": 3013, "symmetry": "B1", "area_percent_of_strongest": "<1", "kinetic_energy_and_motion": "H 97%; stretches C–H symmetrically"}, {"frequency_cm-1": 3014, "symmetry": "B2", "area_percent_of_strongest": 6, "kinetic_energy_and_motion": "H 97%; stretches C–H symmetrically"}, {"frequency_cm-1": 3015, "symmetry": "A1", "area_percent_of_strongest": 82, "kinetic_energy_and_motion": "H 97%; stretches C–H symmetrically"}, {"frequency_cm-1": 3051, "symmetry": "B1", "area_percent_of_strongest": 13, "kinetic_energy_and_motion": "H 90%; stretches C–H antisymmetrically"}, {"frequency_cm-1": 3051, "symmetry": "A1", "area_percent_of_strongest": 24, "kinetic_energy_and_motion": "H 90%; stretches C–H antisymmetrically"}, {"frequency_cm-1": 3057, "symmetry": "A2", "area_percent_of_strongest": 1, "kinetic_energy_and_motion": "H 91%; stretches C–H antisymmetrically"}, {"frequency_cm-1": 3058, "symmetry": "B2", "area_percent_of_strongest": 21, "kinetic_energy_and_motion": "H 91%; stretches C–H antisymmetrically"}, {"frequency_cm-1": 3081, "symmetry": "A1", "area_percent_of_strongest": 1, "kinetic_energy_and_motion": "H 91%; stretches C–H antisymmetrically"}, {"frequency_cm-1": 3082, "symmetry": "B2", "area_percent_of_strongest": 21, "kinetic_energy_and_motion": "H 91%; stretches C–H antisymmetrically"}, {"frequency_cm-1": 3083, "symmetry": "A2", "area_percent_of_strongest": "<1", "kinetic_energy_and_motion": "H 91%; stretches C–H antisymmetrically"}, {"frequency_cm-1": 3084, "symmetry": "B1", "area_percent_of_strongest": 10, "kinetic_energy_and_motion": "H 91%; stretches C–H antisymmetrically"}, {"frequency_cm-1": 3115, "symmetry": "A1", "area_percent_of_strongest": 2, "kinetic_energy_and_motion": "H 91%; stretches C–H antisymmetrically"}, {"frequency_cm-1": 3115, "symmetry": "B1", "area_percent_of_strongest": 1, "kinetic_energy_and_motion": "H 91%; stretches C–H antisymmetrically"}, {"frequency_cm-1": 3115, "symmetry": "B2", "area_percent_of_strongest": "<1", "kinetic_energy_and_motion": "H 91%; stretches C–H antisymmetrically"}, {"frequency_cm-1": 3115, "symmetry": "A2", "area_percent_of_strongest": 15, "kinetic_energy_and_motion": "H 91%; stretches C–H antisymmetrically"}, {"frequency_cm-1": 3124, "symmetry": "B2", "area_percent_of_strongest": 5, "kinetic_energy_and_motion": "H 92%; stretches C–H antisymmetrically"}, {"frequency_cm-1": 3125, "symmetry": "B1", "area_percent_of_strongest": 7, "kinetic_energy_and_motion": "H 92%; stretches C–H antisymmetrically"}, {"frequency_cm-1": 3127, "symmetry": "A2", "area_percent_of_strongest": 5, "kinetic_energy_and_motion": "H 92%; stretches C–H antisymmetrically"}, {"frequency_cm-1": 3127, "symmetry": "A1", "area_percent_of_strongest": 5, "kinetic_energy_and_motion": "H 91%; stretches C–H antisymmetrically"}], "optical_modes_by_where_symmetry_allows_them": {"Raman": "42A2", "Raman and infrared": "41A1 + 41B1 + 41B2"}, "mean_electronic_permittivity": 2.28}, "ground_state": {"method": "r²SCAN+rVV10", "program": "dft", "energy_above_hull_meV_per_atom": 210, "magnetic_order": "none"}, "notes_on_the_results": {"notes": ["Its lines under 50 cm⁻¹ aren't counted among the strongest, in the shares or in the efficiencies. They lie close to the laser's own line, and their areas go nearly as the inverse square of an unsure frequency. As calculated, and in percent of the strongest line above 50 cm⁻¹, those areas are 3 at 18, 5 at 36, 34 at 38 and 2 at 48 cm⁻¹.", "The line at 3015 cm⁻¹ is 82% as strong as the strongest, so a small error could make them change places.", "In the vibration at 2984 cm⁻¹, with the largest move of an atom taken as 0.1 Å, the first-order changes of length include 0.00 to +0.10 Å for C–H (1.09 to 1.10 Å long).", "For the three strongest lines above 50 cm⁻¹, the sites with at least 15% of the kinetic energy are: H1 (45%) and H5 (43%) in the A1 line at 2984 cm⁻¹; H2 (46%), H3 (31%) and H6 (20%) in the A1 line at 3015 cm⁻¹; C2 (60%) and N1 (39%) in the A1 line at 2318 cm⁻¹. An element's sites are numbered in the structure's order.", "The lowest frequency is too near zero to tell whether the crystal would distort, since for such a vibration a real one under 20 cm⁻¹ can't be told from an imaginary one.", "The polar mode at 38 cm⁻¹ is so soft that a small error in the forces would move it far.", "The remaining notes are on the crystal's structure and ground state.", "Its volume ends 8% smaller than in the measured structure from which it began. The calculation leaves out thermal and zero-point expansion."]}, "run_times": {"this_property": ["r²SCAN+rVV10 finite-difference Γ-point phonons with their ground state (56 atoms, 18 k-points): 6.9 min on 16 vCPUs (AMD EPYC).", "r²SCAN DFPT permittivity and Born charges with their ground state (56 atoms, 18 k-points, further k-points of its own for the field's response): 45 s on 16 vCPUs (Intel Xeon).", "r²SCAN DFPT Raman tensors and χ⁽²⁾ with their ground state (56 atoms, 18 k-points, further k-points of its own for the field's response): 2.8 min on 16 vCPUs (Intel Xeon).", "Together these used 2.8 vCPU-hours."]}}